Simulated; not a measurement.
{"formula": "Li2Pb3ThTe6", "space_group": "C2/m", "property": "relaxed structure and formation energy", "method": {"name": "r²SCAN+rVV10", "program": "our DFT code"}, "notes": ["A learned potential took the relaxation's first steps, and DFT finished it. No distortion of lower symmetry was looked for, except any that an order of spins or orbitals brings, so the crystal may be unstable against one.", "The values with spin–orbit coupling rest on a further run, with no atom moved. All the others leave it out. In our tests on ThN and ThTe, the coupling raised the formation energy by 0.01 eV per atom in our DFT code, but by 0.06 and 0.03 in VASP.", "The hull is built from a list of measured and predicted phases of these elements, in the same method. Most of those were relaxed by a learned potential and then loosely by DFT, which in a few left the potential's cell as it was.", "In our tests the cohesive energies of Th to Cm missed by up to 1 eV per atom.", "Without spin–orbit coupling, which lowers free atoms of Tl, Pb, Bi and Po, the cohesive energy is too high.", "A label such as Pb1 counts that element's sites, in the structure's order.", "The formation energy is relative to bcc Li, fcc Pb, fcc Th and trigonal Te.", "Our list of phases has no other structure of this formula, so none was compared.", "Thorium has no stable isotope, so this crystal is radioactive.", "Without spin–orbit coupling, the gap in r²SCAN+rVV10 of a compound of Pb, Bi or Po can be far wider than the real one, as it is in PbTe and Bi₂Te₃.", "With spin–orbit coupling a gap in r²SCAN+rVV10 is usually too narrow, so it needn't be nearer the real one than the gap without."], "values": {"formation_energy_eV_per_atom": -0.874, "energy_above_hull_meV_per_atom": 22, "cohesive_energy_eV_per_atom": 3.7, "band_gap_eV": 1.69, "gap_is_direct": false, "least_direct_gap_eV": 1.88, "density_g_per_cm3": 7.06, "volume_Å3_per_atom": 32.03, "magnetic_order": "none", "formation_energy_with_spin_orbit_eV_per_atom": -0.823, "band_gap_with_spin_orbit_eV": 1.12, "least_direct_gap_with_spin_orbit_eV": 1.12, "dimensions_of_bonding": 3, "is_polar": false, "nearest_neighbours_Å": {"Li–Te": 3.05, "Th–Te": 3.11, "Pb–Te": 3.2}, "neighbours": {"Li": "6 Te (2 at 3.05, 2 at 3.10 and 2 at 3.17 Å) [LiTe₆ octahedron, angles 87 to 93°]", "Pb1": "6 Te (2 at 3.22 and 4 at 3.25 Å) [PbTe₆ octahedron, angles 87 to 93°]", "Pb2": "6 Te (2 at 3.20, 2 at 3.25 and 2 at 3.29 Å) [PbTe₆ octahedron, angles 86 to 95°]", "Th": "6 Te (4 at 3.11 and 2 at 3.13 Å) [ThTe₆ octahedron]", "Te1": "1 Th at 3.13 Å, 2 Li at 3.17 Å and 3 Pb (2 at 3.20 and 1 at 3.22 Å)", "Te2": "2 Li at 3.05 and 3.10 Å, 1 Th at 3.11 Å and 3 Pb (2 at 3.25 and 1 at 3.29 Å)"}, "lowest_mixture_of_other_formulas": [{"formula": "PbTe", "space_group": "Fm-3m", "share_of_atoms": 0.5, "formation_energy_eV_per_atom": -0.489, "structure_is_from": "the Materials Project"}, {"formula": "Li2Te", "space_group": "Fm-3m", "share_of_atoms": 0.25, "formation_energy_eV_per_atom": -1.178, "structure_is_from": "the Materials Project"}, {"formula": "ThTe2", "space_group": "Pnma", "share_of_atoms": 0.25, "formation_energy_eV_per_atom": -1.425, "structure_is_by_analogy": true}], "energy_above_that_mixture_meV_per_atom": 22}, "structure": {"cell": {"a": 7.713, "b": 13.371, "c": 7.88, "beta": 108.95}, "sites": [["Li", "4g", 0, 0.1728, 0], ["Pb", "2c", 0, 0, 0.5], ["Pb", "4h", 0, 0.338, 0.5], ["Th", "2b", 0, 0.5, 0], ["Te", "4i", 0.2435, 0, 0.2365], ["Te", "8j", 0.2459, 0.3332, 0.2337]], "relaxed_in": "r²SCAN+rVV10", "before_relaxation": {"source": "a calculated one from the Alexandria database", "space_group": "C2/m", "cell": {"a": 7.773, "b": 13.477, "c": 7.928, "beta": 109}, "sites": [["Li", "4g", 0, 0.1736, 0], ["Pb", "2c", 0, 0, 0.5], ["Pb", "4h", 0, 0.3384, 0.5], ["Th", "2b", 0, 0.5, 0], ["Te", "4i", 0.2434, 0, 0.2344], ["Te", "8j", 0.245, 0.3335, 0.2319]]}}, "notes_on_the_results": {"notes": ["Through its 6 Te, Li shares edges with 3 Li, 6 Pb and 3 Th, and corners with 6 Pb. Through its 6 Te, each Pb shares edges with 4 Li, 6 Pb and 2 Th, and corners with 4 Li and 2 Th. Through its 6 Te, Th shares edges with 6 Li and 6 Pb, and corners with 6 Pb.", "No moments survive from a start with parallel spins.", "The band gap is indirect, from the zone-boundary point k = (0, 0, 0.5) to a point near k = (0.61, 0, −0.58). The least direct gap lies at the zone-boundary point k = (0, 0, 0.5). Here k is in the reciprocal axes of the conventional cell."], "on_the_method": {"known_error": "On compounds with a large volume per atom in our tests, it missed measured formation enthalpies by 0.06 eV per atom and volumes by 1.7% on average. Its competing phases and elements may have used any of our builds. Put on one zero, their energies agreed within 0.13 meV per atom in nine of ten, but about one magnetic run in fifty ended in another state."}}, "run_times": {"relaxation_and_ground_state": ["The learned potential PET-MAD, first guess at the structure, which DFT may not use (12 atoms): 9 s on 4 vCPUs (AMD EPYC).", "Our DFT code, r²SCAN+rVV10 single point, 2 runs (12 atoms, 3×3×3 k-mesh): 23 s and 33 s (spin-polarised) on 4 vCPUs (Intel Xeon).", "Our DFT code, r²SCAN+rVV10 single point (12 atoms, 108 k-points): 11 s on 16 vCPUs (Intel Xeon).", "Our DFT code, r²SCAN+rVV10 relaxation (12 atoms, 3×3×3 k-mesh, 6 steps): 22 s on 16 vCPUs (Intel Xeon).", "Our DFT code, r²SCAN+rVV10 single point with band energies, 2 runs (12 atoms, 3×3×3 k-mesh): 7 s (bands at 39 k-points) and 14 s (bands at 81 k-points) on 16 vCPUs (Intel Xeon).", "Our DFT code, r²SCAN+rVV10 single point with band energies (12 atoms, 3×3×3 k-mesh, bands at 15 k-points): 15 s on 4 vCPUs (Intel Xeon).", "Our DFT code, r²SCAN+rVV10+SOC single point with band energies, 2 runs (12 atoms, 3×3×3 k-mesh): 15 s (bands at 12 k-points) and 18 s (with a search for the band edges over many further k-points) on 16 vCPUs (Intel Xeon).", "Together these used 29 vCPU-minutes."]}}